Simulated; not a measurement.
{"formula": "Pd5Pt2Au2", "space_group": "P-1", "property": "relaxed structure and formation energy", "method": {"name": "r²SCAN", "program": "our DFT code", "known_error": "On alloys and other crystals with few anions or none in our tests, it missed measured formation enthalpies by 0.05 eV per atom and volumes by 1.5% on average. Its competing phases and elements may have used any of our builds. Put on one zero, their energies agreed within 0.13 meV per atom in nine of ten, but about one magnetic run in fifty ended in another state."}, "notes": ["A learned potential took the relaxation's first steps, and DFT finished it. No distortion of lower symmetry was looked for, except any that an order of spins or orbitals brings, so the crystal may be unstable against one.", "The values with spin–orbit coupling rest on a further run, with no atom moved and the spins started along c. All the others leave it out. In our tests on six compounds, our DFT code and VASP differed by 0.01 eV per atom on average in the coupling's effect on the formation energy.", "The hull is built from a list of measured and predicted phases of these elements, in the same method. Most of those were relaxed by a learned potential and then loosely by DFT, which in a few left the potential's cell as it was.", "In our tests the cohesive energies of 22 transition metals missed by 0.4 eV per atom on average, and a compound carries its elements' errors in proportion.", "The states at the Fermi level are averaged over about 0.1 eV.", "A label such as Pd1 counts that element's sites, in the structure's order.", "The formation energy is relative to fcc Pd (ferromagnetic in r²SCAN, unlike the real metal; the moments lower that metal by about 10 meV per Pd atom), fcc Pt and fcc Au.", "Our list of phases has no other structure of this formula, so none was compared."], "caution": "Some of these results are doubtful; see the notes after them.", "values": {"formation_energy_eV_per_atom": -0.019, "energy_above_hull_meV_per_atom": 51, "cohesive_energy_eV_per_atom": 4.32, "band_gap_eV": 0.0, "states_at_fermi_level_per_eV_per_atom": 1.23, "unenhanced_sommerfeld_coefficient_mJ_per_K2_per_mol_of_atoms": 2.91, "density_g_per_cm3": 15.6, "volume_Å3_per_atom": 15.57, "magnetic_order": "ferromagnetic", "kind_of_order_is_decided_in_this_method": false, "net_moment_μB_per_formula_unit": 2.05, "formation_energy_with_spin_orbit_eV_per_atom": -0.03, "band_gap_with_spin_orbit_eV": 0.0, "dimensions_of_bonding": 3, "is_polar": false, "nearest_neighbours_Å": {"Pd–Pt": 2.75, "Pd–Pd": 2.77, "Pd–Au": 2.8}, "neighbours": {"Pd1": "6 Pd (2 at 2.79, 2 at 2.81 and 2 at 2.84 Å), 4 Au (2 at 2.80 and 2 at 2.81 Å) and 2 Pt at 2.82 Å [cuboctahedron]", "Pd2": "3 Pt (1 at 2.75, 1 at 2.78 and 1 at 2.81 Å), 6 Pd at 2.77 to 2.85 Å and 3 Au (1 at 2.80, 1 at 2.81 and 1 at 2.82 Å) [cuboctahedron]", "Pd3": "4 Pt at 2.76 to 2.80 Å, 6 Pd at 2.77 to 2.82 Å and 2 Au at 2.80 Å [cuboctahedron]", "Pt": "8 Pd at 2.75 to 2.82 Å, 1 Pt at 2.76 Å and 3 Au (2 at 2.82 and 1 at 2.87 Å) [cuboctahedron]", "Au": "7 Pd (4 at 2.80, 2 at 2.81 and 1 at 2.82 Å), 2 Au at 2.81 and 2.83 Å and 3 Pt (2 at 2.82 and 1 at 2.87 Å) [cuboctahedron]"}, "lowest_mixture_of_other_formulas": [{"formula": "PdAu", "space_group": "I4_1/amd", "share_of_atoms": 0.444, "formation_energy_eV_per_atom": -0.111, "structure_is_from": "our own calculations"}, {"formula": "Pd5Pt3", "space_group": "R-3m", "share_of_atoms": 0.444, "formation_energy_eV_per_atom": -0.035, "structure_is_from": "Alexandria"}, {"formula": "PdPt", "space_group": "R-3m", "share_of_atoms": 0.111, "formation_energy_eV_per_atom": -0.04, "structure_is_from": "the Materials Project"}], "energy_above_that_mixture_meV_per_atom": 51}, "structure": {"cell": {"a": 4.838, "b": 4.86, "c": 6.276, "alpha": 75.07, "beta": 82.83, "gamma": 80.43}, "sites": [["Pd", "1a", 0, 0, 0], ["Pd", "2i", 0.1115, 0.5504, 0.7745], ["Pd", "2i", 0.2199, 0.1117, 0.5558], ["Pt", "2i", 0.33, 0.6661, 0.3404], ["Au", "2i", 0.443, 0.2228, 0.1133]], "relaxed_in": "r²SCAN", "before_relaxation": {"source": "a calculated one from the Alexandria database", "space_group": "P-1", "cell": {"a": 4.886, "b": 4.905, "c": 6.339, "alpha": 74.81, "beta": 82.88, "gamma": 79.99}, "sites": [["Pd", "1a", 0, 0, 0], ["Pd", "2i", 0.1124, 0.5511, 0.7748], ["Pd", "2i", 0.2198, 0.1124, 0.5559], ["Pt", "2i", 0.3297, 0.6656, 0.3406], ["Au", "2i", 0.4426, 0.2223, 0.1134]]}}, "notes_on_the_results": {"notes": ["The magnetic order is undecided, since the lowest states are too close to rank with confidence. DFT often gives a metal weak moments that the real one lacks, so this one's may not be real.", "Its states at the Fermi level have no value with spin–orbit coupling, since the ground state and the further runs with it and without it don't all have the same net moment, which may or may not be the coupling's doing.", "The moments vanish in a run with spin–orbit coupling, so the magnetic order that is given may exist only without it."]}, "run_times": {"relaxation_and_ground_state": ["The learned potential PET-MAD, first guess at the structure, which DFT may not use (9 atoms): 13 s on 4 vCPUs (Intel Xeon).", "Our DFT code, r²SCAN single point, 2 runs (9 atoms): 22 s (72 k-points, spin-polarised) and 34 s (252 k-points, light settings) on 4 vCPUs (Intel Xeon).", "Our DFT code, r²SCAN single point, 11 runs (9 atoms): from 11 s (252 k-points, spin-polarised, light settings) to 31 s (640 k-points, spin-polarised) on 16 vCPUs, summing to 3.2 min.", "Our DFT code, r²SCAN relaxation, 2 runs (9 atoms): 26 s (640 k-points, 5 steps) and 31 s (280 k-points, spin-polarised, 4 steps) on 16 vCPUs (AMD EPYC).", "Our DFT code, r²SCAN single point with band energies, 2 runs (9 atoms, 640 k-points, bands at 409 k-points, spin-polarised): 51 to 66 s each on 16 vCPUs (AMD EPYC).", "Our DFT code, r²SCAN single point with density of states (9 atoms, 144 k-points, 1,152-point k-mesh for the density of states, spin-polarised): 21 s on 16 vCPUs (AMD EPYC).", "Our DFT code, r²SCAN+SOC single point with density of states, 2 runs (9 atoms, 144 k-points, 1,152-point k-mesh for the density of states): 2.5 min each on 16 vCPUs (AMD EPYC).", "Our DFT code, r²SCAN+SOC single point with density of states (9 atoms, 144 k-points, 1,152-point k-mesh for the density of states): 14 min on 32 vCPUs (Intel Xeon).", "Together these used 10 vCPU-hours."]}}